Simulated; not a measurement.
{"material": "amorphous Y₂O₃", "defect": "Gd in place of Y", "method": "These results are calculated by density functional theory, in the hybrid HSE06 unless a key names another functional. The film is modelled by 6 periodic cells, with no surface, which were chosen from 12 for a low energy and a wide gap. First the learned potential PET-MAD-S 1.6 quenched them from the melt at about 600 K/ps, with springs to keep hot anions from pairing. r²SCAN then aged each by keeping whichever of over 100 local disturbances lowered it, and r²SCAN+rVV10 relaxed it to zero stress. Plain r²SCAN then relaxed its atoms once more. Each site is a random Y atom of a cell. The film only relaxes about the defect, and isn't melted or annealed with it, so an impurity that was there during growth may be bonded otherwise. Our plane-wave PAW DFT code relaxed each charge at fixed volume and spin, first in r²SCAN (500 eV) from distorted starts and from the neighbouring charges' structures, and then in HSE06 (450 eV) from the best of those, at the k-point (¼, ¼, ¼), with Γ too for the band edges. Spin–orbit coupling and zero-point motion are left out. Charged cells have Kumagai and Oba's correction, and vertical levels that of Gake et al., both in our own code, with the film's dielectric constants from perturbation theory in r²SCAN, at Γ in one to three of its cells.", "known_error": "In our tests, mostly on vacancies, H and main-group guests in oxides and nitrides, a site's thermodynamic level in HSE06 moved by 0.05 eV in VASP at the same structures (root mean square), by 0.2 in a cell four times as large, and by 0.2 with 60% more starts, which moved a mean of six sites by 0.1. Most hardly moved, and a few by 1 eV or more. Those starts moved HSE06's vertical levels by 0.4 eV, and formation energies in both HSE06 and r²SCAN by 0.2, apart from two sites in Si₃N₄. Where we compared them, HSE06's gaps of such cells lay from about 1.5 eV under measured ones (SiO₂ and AlN) to about 1 over (Nb₂O₅), so whether a level near an edge is in a real film's gap isn't settled.", "check_against_measurements": "In HSE06, eleven vertical levels in amorphous oxides were 0.9 eV from measured absorption, photoemission and detrapping energies (root mean square), which misses our bar of 0.6, though an absorption also has the attraction that these leave out. The error in a change was 1.2 eV, against 2.1 for predicting none. HSE06's thermodynamic levels in two silicate glasses failed against redox potentials in melts: under 80% of pairs were in order, and changes were worse than predicting none. A melt compensates each charge and these cells don't, and the errors follow the defect's charge, by about 1 eV for each unit.", "warnings": ["Where a relaxed state has an unpaired hole on the film's anions, its spin was only tried parallel to the 4f shell's."], "definitions": "A level is the Fermi level at which two relaxed charges are equal in energy, whatever barrier lies between them. A vertical level keeps the atoms of its first charge, and has no attraction between electron and hole. Each method's edges are its own highest filled and lowest empty levels of the same cell with nothing added. They can be tail states, and they and the film's own traps can lie on the miscoordinated atoms that a fast quench leaves. U is the level at which a charge gains an electron less that at which it loses one. It is given only at sites where every carrier is on or beside the defect, and the spin on the Gd changes in both steps with no bond between anions made or broken, so its mean needn't be the difference of the mean levels. A carrier counts as spread if under about half of it lies in a sphere of 15 atoms' volume. So small a cell can't hold a shallow, hydrogen-like state. A state with no unpaired electron is spin-restricted. Each method has its own state of each charge, which is the lowest that it found, except that one with a spread carrier has to be 0.7 eV lower to count, and one with a carrier trapped elsewhere 0.5 eV. Charges that weren't tried can be lower, as the film itself can trap further carriers. A bond is any contact within 0.45 Å of the covalent radii's sum that no third atom bridges at over 80°. Formation energies have the Fermi level at the method's own valence edge, and exchange atoms with hcp Gd and hcp Y. They leave out what the glass itself gained, where undoing the defect shows a gain. If the Gd held all the change, its formal valence would be the charge plus 3. An atom's spin or share is that in its Voronoi cell.", "charges_tried": ["+1", "0", "−1"], "site": "1 of 6", "place_angstrom": [8.08, 8.0, 8.1], "bonds_of_the_Y_that_was_there_in_r2scan": "O at 2.12, O at 2.12, O at 2.16, O at 2.32, O at 2.41 Å", "the_host_cells_atoms_by_number_of_bonds_in_r2scan": {"O": {"3": 5, "4": 50, "5": 8}, "Y": {"5": 7, "6": 25, "7": 10}}, "structure_before_relaxing_made_from_the_r2scan_host": {"lattice_angstrom": [[11.447, -0.63, -0.244], [-0.638, 11.466, -0.022], [-0.244, -0.023, 11.673]], "positions_angstrom": {"O1": [-1.3, 8.05, 9.41], "O2": [4.0, 6.81, 1.07], "O3": [8.8, 2.86, 5.85], "O4": [5.78, 7.63, 10.73], "O5": [1.81, 8.59, 10.9], "O6": [0.43, 0.44, 5.36], "O7": [6.65, 5.48, 5.06], "O8": [5.07, 10.52, 9.45], "O9": [8.83, 3.55, 8.6], "O10": [-0.7, 9.16, 1.56], "O11": [3.19, 5.46, 10.07], "O12": [2.24, 10.98, 5.9], "O13": [8.28, -0.29, 6.14], "O14": [6.26, 0.09, 3.66], "O15": [3.52, 0.38, 0.17], "O16": [0.03, 3.44, 5.48], "O17": [-0.06, -0.43, 8.0], "O18": [3.64, 8.21, 5.31], "O19": [1.57, 3.21, 3.0], "O20": [1.84, 8.87, 2.62], "O21": [0.8, 0.23, 2.47], "O22": [4.72, 2.77, 2.0], "O23": [3.01, 5.08, 6.77], "O24": [7.94, 8.95, 0.89], "O25": [8.37, 0.71, 9.54], "O26": [5.53, 4.9, 7.53], "O27": [2.99, 2.26, 8.83], "O28": [9.39, 0.52, 3.33], "O29": [6.64, 1.1, 11.92], "O30": [5.51, 8.12, 3.34], "O31": [0.7, 2.22, -0.08], "O32": [1.08, 6.11, 1.84], "O33": [-0.35, 8.97, 4.67], "O34": [5.81, 2.56, 5.43], "O35": [0.27, 5.18, 10.81], "O36": [4.89, 10.85, 6.35], "O37": [9.27, 5.97, 3.02], "O38": [9.59, -0.06, 0.45], "O39": [6.35, 5.49, 1.85], "O40": [11.61, 1.63, 8.48], "O41": [9.11, 3.28, -0.02], "O42": [0.09, 5.55, 8.01], "O43": [2.23, 10.83, 8.69], "O44": [5.15, 9.82, 0.6], "O45": [5.81, 1.82, 8.56], "O46": [5.98, 4.23, 10.79], "O47": [6.59, 8.0, 6.32], "O48": [10.36, 3.0, 2.43], "O49": [-0.21, 10.53, -0.76], "O50": [1.36, 8.22, 7.58], "O51": [3.91, 5.42, 4.12], "O52": [2.92, 2.34, 5.83], "O53": [8.22, 9.22, 4.02], "O54": [7.69, 6.01, 8.68], "O55": [8.14, 9.51, 9.65], "O56": [3.49, 0.3, 3.05], "O57": [7.76, 3.11, 3.06], "O58": [9.33, 6.18, -0.13], "O59": [0.42, 6.11, 4.71], "O60": [4.09, 7.62, 8.34], "O61": [9.28, 5.51, 5.91], "O62": [2.62, 3.92, 0.46], "O63": [9.37, 8.07, 6.42], "Y64": [1.16, 10.48, 4.11], "Y65": [1.22, 10.2, 0.86], "Y66": [7.77, 1.39, 4.68], "Y67": [0.34, 4.14, 1.16], "Y68": [1.62, 0.89, 7.28], "Y69": [4.86, 6.48, 6.02], "Y70": [3.28, 9.46, 7.07], "Y71": [6.36, 11.52, 7.91], "Y72": [11.13, 6.74, 6.16], "Y73": [5.57, 5.92, 9.46], "Y74": [9.8, 5.29, 9.64], "Y75": [4.41, 0.82, 4.96], "Y76": [7.59, 4.46, 6.9], "Y77": [2.62, 1.95, 1.62], "Y78": [8.35, 4.93, 1.28], "Y79": [1.99, 4.41, 4.89], "Y80": [5.32, 0.27, 1.66], "Y81": [4.69, 4.58, 0.61], "Y82": [-2.12, 10.66, 2.46], "Y83": [8.75, 1.7, 1.48], "Y84": [0.02, 1.93, 3.84], "Y85": [0.39, 9.52, 9.13], "Y86": [10.55, 3.02, 7.24], "Y87": [8.13, 7.09, 4.72], "Y88": [9.85, 4.14, 4.25], "Y89": [2.1, 6.53, 0.02], "Y90": [10.53, 0.22, 10.05], "Y91": [3.43, 7.42, 3.22], "Y92": [7.4, 2.61, 10.11], "Y93": [9.57, 10.1, 5.76], "Y94": [6.12, 7.79, 1.3], "Y95": [7.08, 10.56, -0.57], "Y96": [2.21, 6.3, 8.28], "Y97": [4.32, 3.16, 7.29], "Y98": [4.16, 0.7, 9.82], "Y99": [1.54, 3.42, 10.1], "Y100": [4.05, 8.82, 10.4], "Y101": [6.09, 9.63, 4.83], "Y102": [5.78, 4.07, 3.63], "Y103": [9.33, 8.27, 11.15], "Y104": [-0.12, 7.55, 2.96], "Gd105": [8.08, 8.0, 8.1]}}, "gap_in_hse06_ev": 5.4, "gap_in_r2scan_ev": 4.39, "levels": [{"charges": "+1/0", "above_valence_edge_in_hse06_ev": 1.0, "below_conduction_edge_in_hse06_ev": 4.4, "above_valence_edge_in_r2scan_ev": 0.38, "notes_on_hse06": ["Here a carrier lies mainly on the film's atoms beyond the defect's first neighbours at charge +1, in a trap that the film has anyway or that the defect made."]}, {"charges": "0/−1", "above_valence_edge_in_hse06_ev": 5.09, "below_conduction_edge_in_hse06_ev": 0.31, "above_valence_edge_in_r2scan_ev": 4.3}], "vertical_levels": [{"from_charge": "−1", "to_charge": "0", "above_valence_edge_in_hse06_ev": 3.99, "below_conduction_edge_in_hse06_ev": 1.41}], "states_in_hse06": [{"charge": "+1", "unpaired_electrons": 8, "carriers": "some trapped elsewhere in the film", "lowest_of_the_charges_tried_at_fermi_levels": "below 1.00 eV", "formation_energy_in_r2scan_ev": -0.03, "correction_included_in_hse06_ev": 0.14, "bonds_of_the_added_Gd": "O at 2.15, O at 2.17, O at 2.21, O at 2.30, O at 2.49 Å", "atoms_with_most_spin": [{"atom": "Gd105", "spin": 6.99}, {"atom": "O17", "spin": 0.74, "from_the_added_atom_angstrom": 3.6, "bonds": "Y at 2.38, Y at 2.40, Y at 2.53, Y at 2.57 Å"}, {"atom": "O40", "spin": 0.13, "from_the_added_atom_angstrom": 5.8, "bonds": "Y at 2.16, Y at 2.28, Y at 2.41, Y at 2.49 Å"}, {"atom": "O63", "spin": 0.13, "from_the_added_atom_angstrom": 2.2, "bonds": "Y at 2.15, Gd at 2.21, Y at 2.26, Y at 2.40 Å"}], "other_minima": [{"uncorrected_energy_over_this_in_hse06_ev": 0.52, "unpaired_electrons": 8}, {"uncorrected_energy_over_this_in_hse06_ev": 0.55, "unpaired_electrons": 8, "carriers": "on or beside the defect"}], "unpaired_electrons_tried_in_either_method": [8], "starts": {"HSE06": 4, "r²SCAN": 10}, "largest_force_ev_per_angstrom": 0.012, "relaxed_positions_of_atoms_that_moved_over_0.15_angstrom": {"O1": [-1.21, 7.97, 9.58], "O3": [8.83, 3.07, 5.79], "O17": [-0.22, -0.04, 8.14], "O18": [3.81, 8.3, 5.29], "O30": [5.71, 8.02, 3.39], "O32": [0.94, 6.13, 1.74], "O47": [6.77, 7.99, 6.24], "O61": [9.16, 5.97, 5.82], "O63": [10.12, 8.64, 7.02], "Y72": [11.16, 6.87, 6.08], "Y76": [7.68, 4.66, 6.88], "Y85": [0.28, 9.52, 9.03], "Y87": [7.83, 7.03, 4.33], "Y88": [9.94, 4.26, 4.26], "Y93": [9.54, 10.16, 5.62], "Gd105": [8.25, 8.01, 8.01]}}, {"charge": "0", "unpaired_electrons": 7, "carriers": "on or beside the defect", "lowest_of_the_charges_tried_at_fermi_levels": "above 1.00 eV and below 5.09 eV", "formation_energy_in_r2scan_ev": 0.35, "bonds_of_the_added_Gd": "O at 2.13, O at 2.15, O at 2.19, O at 2.36, O at 2.44 Å", "atoms_with_most_spin": [{"atom": "Gd105", "spin": 6.99}], "unpaired_electrons_tried_in_either_method": [7], "starts": {"HSE06": 1, "r²SCAN": 15}, "largest_force_ev_per_angstrom": 0.027}, {"charge": "−1", "unpaired_electrons": 8, "carriers": "on or beside the defect", "lowest_of_the_charges_tried_at_fermi_levels": "above 5.09 eV", "formation_energy_in_r2scan_ev": 4.65, "correction_included_in_hse06_ev": 0.02, "bonds_of_the_added_Gd": "O at 2.16, O at 2.18, O at 2.23, O at 2.46, O at 2.57, Y at 3.71 Å", "atoms_with_most_spin": [{"atom": "Gd105", "spin": 7.25}, {"atom": "Y71", "spin": 0.3, "from_the_added_atom_angstrom": 3.7, "bonds": "O at 2.20, O at 2.24, O at 2.24, O at 2.32, O at 2.33, Gd at 3.71 Å"}], "other_minima": [{"uncorrected_energy_over_this_in_hse06_ev": -0.4, "unpaired_electrons": 8, "carriers": "some trapped elsewhere in the film"}], "unpaired_electrons_tried_in_either_method": [8], "starts": {"HSE06": 2, "r²SCAN": 11}, "largest_force_ev_per_angstrom": 0.036, "relaxed_positions_of_atoms_that_moved_over_0.15_angstrom": {"O47": [6.58, 7.92, 6.18], "O55": [8.39, 9.56, 9.85], "Gd105": [8.02, 8.15, 8.16]}}]}